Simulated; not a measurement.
{"formula": "CaAg3Au2", "space_group": "C2/m", "property": "Bader charges", "method": {"name": "r²SCAN, with Bader's analysis of the density", "program": "our DFT code", "known_error": "In our tests on over 100 crystals, our DFT code's and VASP's mean charges of an element differed by 0.01 e in the median, and by about 0.3 e at most, in perchlorates, where our DFT code's match a calculation with all the electrons."}, "notes": ["Sites are numbered by element in the order of the structure's list, and are given only where an element's atoms differ by 0.05 e or more.", "A Bader charge is not an oxidation state: in a salt it's usually smaller, and in an alloy it also counts how the atoms share the space.", "Our own script averages the atoms' charges, and gives any maximum of the density on a bond between two like atoms of a non-metal or metalloid to those atoms.", "Electrons between the atoms, as in an electride, count as an atom's unless the density has a maximum there.", "The values leave out spin–orbit coupling."], "values": {"mean_charges_e": {"Ca": 1.45, "Ag": 0.0, "Au": -0.72}, "charges_of_unlike_sites_e": {"Ag1": 0.0, "Ag2": 0.06, "Ag3": -0.07, "Au1": -0.77, "Au2": -0.67}, "mean_basin_volumes_Å3": {"Ca": 13.8, "Ag": 18.6, "Au": 25.2}}, "structure": {"cell": {"a": 13.978, "b": 4.485, "c": 9.037, "beta": 122.14}, "sites": [["Ca", "4i", 0.1346, 0, 0.0096], ["Ag", "4i", 0.0584, 0, 0.3862], ["Ag", "4i", 0.2837, 0, 0.4463], ["Ag", "4i", 0.4221, 0, 0.3071], ["Au", "4i", 0.2111, 0, 0.7499], ["Au", "4i", 0.4339, 0, 0.8187]], "relaxed_in": "r²SCAN", "starting_structure": "a calculated one from the Alexandria database"}, "ground_state": {"method": "r²SCAN", "program": "our DFT code", "energy_above_hull_meV_per_atom": 61, "magnetic_order": "none"}, "run_times": {"this_property": ["Our DFT code, r²SCAN single point with Bader charges (12 atoms, 400 k-points): 32 s on 16 vCPUs (Intel Xeon)."]}}